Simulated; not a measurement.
{"formula": "Sc7Ga2Te2", "space_group": "Imm2", "property": "Bader charges", "method": {"name": "r²SCAN, with Bader's analysis of the density", "program": "our DFT code", "known_error": "In our tests on over 100 crystals, our DFT code's and VASP's mean charges of an element differed by 0.01 e in the median, and by about 0.3 e at most, in perchlorates, where our DFT code's match a calculation with all the electrons."}, "notes": ["Sites are numbered by element in the order of the structure's list, and are given only where an element's atoms differ by 0.05 e or more.", "A Bader charge is not an oxidation state: in a salt it's usually smaller, and in an alloy it also counts how the atoms share the space.", "Our own script averages the atoms' charges, and gives any maximum of the density on a bond between two like atoms of a non-metal or metalloid to those atoms.", "Electrons between the atoms, as in an electride, count as an atom's unless the density has a maximum there.", "The values leave out spin–orbit coupling."], "caution": "The crystal's structure or ground state is in some doubt; see the notes after the results.", "values": {"mean_charges_e": {"Sc": 1.26, "Ga": -2.66, "Te": -1.76}, "charges_of_unlike_sites_e": {"Sc1": 1.18, "Sc2": 1.26, "Sc3": 1.23, "Sc4": 1.33, "Te1": -1.69, "Te2": -1.82}, "mean_basin_volumes_Å3": {"Sc": 14.7, "Ga": 35.6, "Te": 38.3}}, "structure": {"cell": {"a": 4.068, "b": 13.849, "c": 8.897}, "sites": [["Sc", "2a", 0, 0, 0], ["Sc", "4d", 0, 0.1316, 0.4001], ["Sc", "4d", 0, 0.315, 0.6136], ["Sc", "4d", 0, 0.3531, 0.2472], ["Ga", "4d", 0, 0.2314, 0.9227], ["Te", "2a", 0, 0, 0.6576], ["Te", "2b", 0, 0.5, 0.7593]], "relaxed_in": "r²SCAN", "starting_structure": "a calculated one from the Alexandria database"}, "ground_state": {"method": "r²SCAN", "program": "our DFT code", "energy_above_hull_meV_per_atom": 18, "magnetic_order": "antiferromagnetic"}, "notes_on_the_results": {"notes": ["The remaining notes are on the crystal's structure and ground state.", "DFT often gives a metal weak moments that the real one lacks, so this one's may not be real."]}, "run_times": {"this_property": ["Our DFT code, r²SCAN single point with Bader charges, with its SCF unconverged (22 atoms, 288 k-points, spin-polarised): 14 min on 16 vCPUs (AMD EPYC).", "Our DFT code, r²SCAN single point with Bader charges (22 atoms, 288 k-points, spin-polarised): 11 min on 32 vCPUs (AMD EPYC).", "Together these used 9.8 vCPU-hours."]}}